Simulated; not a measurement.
{"material": "amorphous W₆₉Y₃₁", "nominal_atomic_percent": {"W": 69.0, "Y": 31.0}, "how_its_cells_were_made": "The learned potential PET-MAD-S 1.6 cooled 6 melts of about 100 atoms (starting temperature 2400 to 3000 K) at 19 to 23 K/ps, with its pressure corrected to DFT's, to 45% of their starting temperature, and then to 300 K in a few ps. VASP, in r²SCAN at one k-point, without spin, then relaxed each glass's atoms and volume at 0 K. So fast a quench leaves more disorder than a real glass has, and the composition may really crystallise or unmix.", "cell": "Number 2 of 6. One cell's values scatter about the glass's.", "atoms_in_the_cell": {"W": 71, "Y": 32}, "structure": {"method": "A learned potential's quench, relaxed in r²SCAN by VASP.", "cubic_cell_side_angstrom": 12.944, "positions_angstrom": {"W": [[3.49, 5.08, 6.07], [11.97, 3.07, 4.77], [9.83, 8.65, 4.47], [0.53, 11.65, 7.78], [10.49, 0.05, 1.58], [9.62, 4.06, 5.49], [8.36, 4.86, 12.59], [5.26, 1.41, 7.51], [11.39, 0.17, 4.28], [1.83, 4.87, 1.41], [7.53, 6.49, 4.11], [3.3, 10.25, 7.25], [6.65, 0.72, 5.39], [3.51, 7.75, 6.43], [0.25, 7.52, 8.68], [3.23, 12.22, 3.42], [3.43, 4.81, 10.28], [7.45, 8.95, 5.69], [12.58, 2.02, 2.26], [7.61, 6.67, 8.3], [2.59, 9.11, 4.33], [8.24, 8.56, 2.49], [11.82, 5.09, 9.57], [1.13, 3.53, 6.29], [0.9, 6.92, 2.98], [9.14, 5.98, 10.45], [9.43, 9.46, 7.23], [9.29, 4.62, 8.14], [2.99, 7.77, 9.23], [5.86, 6.67, 6.02], [9.2, 6.58, 6.09], [10.09, 2.43, 3.04], [4.76, 10.6, 4.97], [5.54, 8.36, 4.1], [11.75, 6.08, 4.36], [10.39, 7.23, 8.53], [1.24, 1.21, 4.4], [4.82, 6.0, 8.41], [1.45, 4.17, 3.85], [12.29, 4.68, 1.97], [1.0, 5.95, 10.76], [10.23, 10.83, 3.13], [3.61, 3.4, 8.05], [1.02, 9.18, 6.78], [1.48, 11.59, 5.32], [0.73, 3.2, 8.84], [12.58, 0.85, 6.58], [11.07, 5.37, 12.4], [11.66, 10.81, 5.8], [1.86, 5.57, 8.11], [1.65, 10.05, 9.43], [0.33, 6.71, 0.17], [10.58, 2.98, 0.58], [7.33, 10.8, 3.8], [11.39, 7.63, 11.05], [11.66, 8.03, 6.36], [11.19, 2.81, 7.59], [8.47, 0.28, 3.26], [8.94, 7.36, 12.8], [12.1, 0.77, 12.76], [0.9, 8.66, 11.44], [3.87, 12.79, 5.97], [1.19, 6.65, 5.57], [12.76, 9.0, 4.16], [11.93, 5.33, 6.95], [2.1, 1.3, 7.33], [9.83, 0.18, 11.86], [9.11, 11.56, 5.5], [9.49, 1.42, 5.54], [11.78, 9.66, 8.77], [5.76, 12.93, 3.15]], "Y": [[3.68, 12.39, 9.11], [5.74, 8.96, 8.27], [4.0, 2.48, 4.66], [2.13, 9.15, 1.4], [11.28, 8.32, 1.54], [6.4, 6.55, 1.35], [4.3, 9.96, 11.22], [2.48, 1.79, 1.67], [12.79, 0.59, 9.88], [8.21, 11.1, 0.65], [3.4, 1.96, 10.78], [0.48, 3.34, 12.05], [6.6, 3.93, 6.6], [3.85, 6.09, 3.37], [8.21, 1.66, 8.2], [7.17, 3.22, 3.38], [6.72, 11.59, 7.42], [4.85, 3.82, 0.21], [6.48, 3.82, 10.1], [8.77, 9.41, 10.28], [5.32, 9.9, 1.73], [0.27, 11.72, 2.36], [7.78, 1.79, 0.42], [4.76, 12.89, 0.45], [11.5, 10.71, 11.98], [6.91, 12.67, 10.74], [9.51, 5.49, 2.36], [1.77, 11.86, 12.13], [10.28, 12.27, 8.37], [6.3, 7.04, 11.0], [3.33, 6.84, 12.4], [10.08, 2.8, 10.62]]}}, "density": {"method": "The volume that VASP's r²SCAN gave after the learned potential's quench.", "known_error": "Against 31 measured amorphous metals it was 3% high on average, and its root-mean-square error in a change was 9%.", "g_per_cm3": 12.2}, "resistivity": {"method": "Calculated by the Kubo–Greenwood formula, in r²SCAN without spin, by our plane-wave PAW DFT code, at 500 eV on a shifted 3×3×3 mesh. The formula's delta function is broadened to a half-width of 0.1 eV at 1/e of its height. The conductivity is averaged over the axes. The structure is VASP's relaxed one, with no thermal motion, so the temperature enters only by the Fermi function. Spin–orbit coupling, localisation beyond the cell, and a real sample's impurities, voids and surfaces are left out.", "known_error": "It narrowly missed our bar on 93 measured amorphous metals with under 40% of Mn, Fe and Co. It was about 10% low on average, and the root-mean-square error of the logarithm was 26% (32% among films), against 53% for one constant. By a split made afterwards, the 71 that are based on transition metals give 21% against 28%, with 83% of clearly different pairs in the right order, where our bar is 85%. All ten that measure over 300 µΩ cm came out at 0.4 to 0.7 of that. Only one of the 93 held nitrogen, and none was a boride or phosphide of an early transition metal.", "at_300_k_microohm_cm": 163.0, "at_other_broadenings_microohm_cm": {"0.05 eV": 158.0, "0.2 eV": 164.0, "0.4 eV": 160.0}, "notes_on_the_results": {"cautions": ["Among the checked alloys that were calculated at 100 to 200 µΩ cm, one constant did as well as this method (22%), so a small difference from another such alloy may not be real."]}}, "density_of_states": {"method": "Our sums over the same levels, in r²SCAN without spin, by our plane-wave PAW DFT code, each broadened by exp(−x²/s²) with s = 0.15 eV, and counting both spins.", "known_error": "It wasn't checked against measurements. A measured Sommerfeld coefficient is larger than the bare one, by the electrons' coupling to vibrations and spins.", "at_the_fermi_level_per_ev_and_atom": 0.9}, "run_times": ["r²SCAN ground state and Kubo–Greenwood sums in our DFT code (103 atoms): 432 s on 16 vCPUs (AMD EPYC)."]}